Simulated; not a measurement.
{"formula": "AgHfCl6", "space_group": "C2/m", "property": "Bader charges", "method": {"name": "r²SCAN+rVV10, with Bader's analysis of the density", "program": "our DFT code", "known_error": "In our tests on over 100 crystals, our DFT code's and VASP's mean charges of an element differed by 0.01 e in the median, and by about 0.3 e at most, in perchlorates, where our DFT code's match a calculation with all the electrons."}, "notes": ["Sites are numbered by element in the order of the structure's list, and are given only where an element's atoms differ by 0.05 e or more.", "A Bader charge is not an oxidation state: in a salt it's usually smaller, and in an alloy it also counts how the atoms share the space.", "Our own script averages the atoms' charges, and gives any maximum of the density on a bond between two like atoms of a non-metal or metalloid to those atoms.", "The values leave out spin–orbit coupling.", "The remaining notes are on the crystal's structure and ground state.", "Without a U, the gap in r²SCAN+rVV10 of a compound with moments on an open d shell can be several times too narrow.", "r²SCAN+rVV10 can choose the wrong magnetic order, or give one to a crystal that really has none."], "caution": "The crystal's structure or ground state is in some doubt; see the notes after the results.", "structure": {"cell": {"a": 9.974, "b": 7.142, "c": 6.595, "beta": 111.34}, "sites": [["Ag", "2a", 0, 0, 0], ["Hf", "2c", 0, 0, 0.5], ["Cl", "4i", 0.2335, 0, 0.4748], ["Cl", "8j", 0.0766, 0.2402, 0.7937]], "relaxed_in": "r²SCAN+rVV10", "starting_structure": "a calculated one from the Alexandria database"}, "values": {"mean_charges_e": {"Ag": 0.83, "Hf": 2.49, "Cl": -0.55}, "charges_of_unlike_sites_e": {"Cl1": -0.62, "Cl2": -0.52}, "mean_basin_volumes_Å3": {"Ag": 18.8, "Hf": 11.4, "Cl": 30.4}}, "ground_state": {"method": "r²SCAN+rVV10", "program": "our DFT code", "energy_above_hull_meV_per_atom": 59, "magnetic_order": "antiferromagnetic"}, "notes_on_the_results": {"notes": ["The basins leave out 3% of the cell, where the density is under 0.001 electrons per bohr³.", "The remaining notes are on the crystal's structure and ground state.", "The crystal's relaxation moved far from the starting structure."]}, "run_times": {"this_property": ["Our DFT code, r²SCAN+rVV10 single point with Bader charges (16 atoms, 90 k-points, spin-polarised): 49 s on 16 vCPUs (Intel Xeon)."]}}